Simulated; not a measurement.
{"formula": "Y5NS5", "space_group": "C2/m", "property": "plasma frequency and Fermi velocity", "method": {"name": "r²SCAN", "program": "The DFT code and BoltzTraP2 26.3.1", "known_error": "In our tests on 28 metals, its plasma frequencies missed the measured ones by 13% in the median and were mostly too high, most of all in the magnets Fe and FeSn, at 1.7 and 2.6 times the measured."}, "notes": ["BoltzTraP2 interpolated the bands from 262 irreducible k-points. The sums over the Fermi surface are at 300 K, without spin–orbit coupling. The plasma frequency is Drude's, unscreened. All electrons are taken to have one mean free path λ, which isn't calculated. Correlations that make electrons heavier are left out."], "values": {"plasma_frequency_eV": 3.76, "rms_fermi_velocity_1e5_m_per_s": 6.61, "resistivity_times_mean_free_path_1e-16_ohm_m2": 23.8, "lowest_plasma_frequency_eV": 3.29, "highest_plasma_frequency_eV": 4.21, "resistivity_times_mean_free_path_along_best_axis_1e-16_ohm_m2": 19.8, "resistivity_times_mean_free_path_along_worst_axis_1e-16_ohm_m2": 28.8}, "structure": {"cell": {"a": 12.162, "b": 5.422, "c": 7.582, "beta": 108.52}, "sites": [["Y", "2a", 0, 0, 0], ["Y", "4i", 0.3451, 0, 0.6853], ["Y", "4i", 0.3513, 0, 0.1589], ["N", "2b", 0, 0.5, 0], ["S", "2d", 0, 0.5, 0.5], ["S", "4i", 0.1675, 0, 0.8343], ["S", "4i", 0.1743, 0, 0.331]], "relaxed_in": "r²SCAN", "starting_structure": "a calculated one from the Alexandria database"}, "ground_state": {"method": "r²SCAN", "program": "dft", "energy_above_hull_meV_per_atom": 68, "magnetic_order": "none"}, "notes_on_the_results": {"notes": ["The plasma frequency is 4.21 eV along b, 3.72 at 16° from [101] and 3.29 at 11° from [10−1], with a root mean square of 3.76. On their own k-mesh, these sums have 0.27 states per eV and atom at the Fermi level.", "The resistivity times λ is 19.8 × 10⁻¹⁶ Ω m² along b, 24.4 at 16° from [101] and 28.8 at 11° from [10−1], with a harmonic mean of 23.8."]}, "run_times": {"this_property": ["r²SCAN single point with band energies, 3 runs (11 atoms, 240 k-points): from 10 s (bands at 86 k-points) to 28 s (bands at 320 k-points) on 16 vCPUs (Intel Xeon), summing to 65 s.", "BoltzTraP2, band interpolation and Boltzmann transport, 2 runs (11 atoms, 4 bands): 4 s (86 irreducible k-points) and 4 s (262 irreducible k-points) on 4 vCPUs (AMD EPYC).", "Together these used 18 vCPU-minutes."]}}